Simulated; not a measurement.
{"formula": "BaV13O18", "space_group": "P1", "property": "relaxed structure and formation energy", "method": {"name": "r²SCAN+U (U = 1 eV on V)", "program": "dft", "known_error": "On oxides and halides with a U in our tests, it missed measured formation enthalpies by 0.03 eV per atom and volumes by 1% on average. Its competing phases and elements may have used one too. Put on one zero, their energies agreed within 0.13 meV per atom in nine of ten, but about one magnetic run in fifty ended in another state."}, "notes": ["A learned potential took the relaxation's first steps, and DFT finished it. No distortion of lower symmetry was looked for, except any that an order of spins or orbitals brings, so the crystal may be unstable against one.", "The hull is built from a list of measured and predicted phases of these elements, in the same method. Most of those were relaxed by a learned potential and then loosely by DFT, which in a few left the potential's cell as it was.", "The energies of the metals with a U, and of O₂, F₂ and Cl₂, each have a shift that is fitted to measured formation enthalpies.", "A label such as V1 counts that element's sites, in the structure's order.", "The formation energy is relative to bcc Ba, V's fitted energy and O₂'s fitted energy.", "Its gap is called direct or indirect in the zone of the magnetic cell, which is twice as large as the crystal's primitive cell and folds its bands.", "In our tests on oxides, the gap in r²SCAN with a U missed measured ones by 0.5 eV on average, and was about as often too wide as too narrow.", "r²SCAN+U can choose the wrong magnetic order, or give one to a crystal that really has none."], "caution": "Some of these results are doubtful; see the notes after them.", "values": {"formation_energy_eV_per_atom": -2.476, "energy_above_hull_meV_per_atom": 2, "band_gap_eV": 0.47, "gap_is_direct": true, "least_direct_gap_eV": 0.47, "density_g_per_cm3": 5.24, "volume_Å3_per_atom": 10.78, "magnetic_order": "antiferromagnetic", "kind_of_order_is_decided_in_this_method": true, "net_moment_μB_per_formula_unit": 0.0, "dimensions_of_bonding": 3, "is_polar": true, "nearest_neighbours_Å": {"V–O": 1.96, "Ba–O": 2.94}, "neighbours": {"Ba": "12 O at 2.94 to 3.13 Å [BaO₁₂ cuboctahedron]", "V1, V3, V4, V6, V8 and V9": "6 O at 1.96 to 2.17 Å [VO₆ octahedron, uneven bonds, angles 83 to 100°]", "V2 and V12": "6 O at 2.00 to 2.14 Å and 1 V at 2.75 Å [VO₆ octahedron, angles 81 to 99°]", "V5, V10 and V13": "6 O at 2.01 to 2.19 Å [VO₆ octahedron, angles 82 to 97°]", "V7 and V11": "6 O at 2.01 to 2.12 Å [VO₆ octahedron, angles 83 to 96°]", "O1, O7, O8, O11 and O18": "5 V at 2.00 to 2.17 Å", "O2, O3, O4, O5, O6, O9, O10, O13, O14 and O16": "4 V at 1.96 to 2.13 Å and 1 Ba at 2.94 to 3.13 Å", "O12": "5 V at 2.02 to 2.19 Å", "O15": "4 V at 1.98 to 2.12 Å and 1 Ba at 3.00 Å", "O17": "4 V (2 at 2.01, 1 at 2.03 and 1 at 2.09 Å) and 1 Ba at 3.04 Å"}, "shortest_distances_of_other_pairs_Å": {"Ba–V": 3.48}, "lowest_mixture_of_other_formulas": [{"formula": "BaV10O15", "space_group": "Cmce", "share_of_atoms": 0.812, "formation_energy_eV_per_atom": -2.559, "structure_is_from": "the Materials Project"}, {"formula": "VO", "space_group": "Pmmn", "share_of_atoms": 0.188, "formation_energy_eV_per_atom": -2.125, "structure_is_from": "the Materials Project"}], "energy_above_that_mixture_meV_per_atom": 2}, "measured": ["Measured at an unlisted temperature, in space group R-3: a = 12.629 Å and c = 7.012 Å (Materials Research Bulletin 38, 141, 2003; COD 1532603). The relaxed volume is 6.8% larger. The relaxed crystal is less symmetric than the measured one: its cell's shape differs by strains of up to 2.0%, and its atoms are displaced by up to 0.22 Å.", "Measured on BaV13O18 (R-3): volume 10.09 Å³/atom (diffraction)."], "structure": {"cell": {"a": 7.229, "b": 7.701, "c": 7.815, "alpha": 111.2, "beta": 107.12, "gamma": 107.51}, "sites": [["Ba", "1a", 0.0013, -0.0004, -0.0065], ["V", "1a", 0.0845, 0.1961, 0.51], ["V", "1a", 0.1173, 0.6837, 0.1888], ["V", "1a", 0.2285, 0.637, 0.5716], ["V", "1a", 0.3427, 0.5753, 0.9411], ["V", "1a", 0.3988, 0.0536, 0.6295], ["V", "1a", 0.4435, 0.5144, 0.3136], ["V", "1a", 0.5091, 0.0128, 0.9999], ["V", "1a", 0.5729, 0.4906, 0.6805], ["V", "1a", 0.6104, 0.9571, 0.3686], ["V", "1a", 0.6592, 0.4191, 0.0528], ["V", "1a", 0.7688, 0.3697, 0.4241], ["V", "1a", 0.8894, 0.3271, 0.8091], ["V", "1a", 0.9351, 0.8123, 0.4885], ["O", "1a", 0.0629, 0.4596, 0.6734], ["O", "1a", 0.1131, 0.9462, 0.3636], ["O", "1a", 0.1755, 0.4349, 0.0534], ["O", "1a", 0.2197, 0.8963, 0.7361], ["O", "1a", 0.2742, 0.385, 0.4345], ["O", "1a", 0.3358, 0.8364, 0.0984], ["O", "1a", 0.3885, 0.336, 0.7829], ["O", "1a", 0.3991, 0.7746, 0.441], ["O", "1a", 0.4836, 0.2676, 0.1668], ["O", "1a", 0.5024, 0.7275, 0.8227], ["O", "1a", 0.6085, 0.2255, 0.5474], ["O", "1a", 0.6233, 0.6821, 0.221], ["O", "1a", 0.6854, 0.1609, 0.894], ["O", "1a", 0.737, 0.6357, 0.5698], ["O", "1a", 0.7874, 0.1029, 0.2658], ["O", "1a", 0.8344, 0.5765, 0.9442], ["O", "1a", 0.9015, 0.0694, 0.6247], ["O", "1a", 0.9487, 0.5416, 0.3243]], "relaxed_in": "r²SCAN+U (U = 1 eV on V)", "before_relaxation": {"source": "a calculated one from the Materials Project", "space_group": "P1", "cell": {"a": 7.383, "b": 7.906, "c": 8.011, "alpha": 110.93, "beta": 106.26, "gamma": 108.41}, "sites": [["Ba", "1a", 0, 0, 0], ["V", "1a", 0.0846, 0.1988, 0.5098], ["V", "1a", 0.1267, 0.6921, 0.1955], ["V", "1a", 0.2393, 0.641, 0.5773], ["V", "1a", 0.3449, 0.5867, 0.9466], ["V", "1a", 0.4017, 0.0474, 0.6294], ["V", "1a", 0.4344, 0.5067, 0.3031], ["V", "1a", 0.5026, 0.0032, 0.9999], ["V", "1a", 0.5754, 0.4976, 0.6923], ["V", "1a", 0.607, 0.9594, 0.3717], ["V", "1a", 0.6573, 0.4247, 0.0527], ["V", "1a", 0.7692, 0.3664, 0.4209], ["V", "1a", 0.8809, 0.3136, 0.8008], ["V", "1a", 0.9236, 0.808, 0.4879], ["O", "1a", 0.0629, 0.4596, 0.6735], ["O", "1a", 0.1178, 0.9427, 0.3775], ["O", "1a", 0.1579, 0.4348, 0.0542], ["O", "1a", 0.216, 0.8932, 0.7314], ["O", "1a", 0.2905, 0.3924, 0.4448], ["O", "1a", 0.3305, 0.8506, 0.1144], ["O", "1a", 0.3897, 0.3304, 0.778], ["O", "1a", 0.3952, 0.7728, 0.4414], ["O", "1a", 0.488, 0.2679, 0.1685], ["O", "1a", 0.5148, 0.7369, 0.8288], ["O", "1a", 0.6132, 0.2299, 0.5578], ["O", "1a", 0.617, 0.6836, 0.2225], ["O", "1a", 0.6792, 0.1616, 0.8907], ["O", "1a", 0.7237, 0.6225, 0.5575], ["O", "1a", 0.783, 0.0995, 0.2631], ["O", "1a", 0.8451, 0.5691, 0.9377], ["O", "1a", 0.8895, 0.0596, 0.6218], ["O", "1a", 0.9495, 0.5539, 0.3241]]}}, "notes_on_the_results": {"notes": ["Through its 12 O, Ba shares faces with 8 V, and corners with 24 V. Through its 6 O, each V shares faces with 0 to 2 Ba, edges with 6 to 9 V, and corners with 0 to 3 Ba and 3 to 6 V (V–O–V 167 to 176°).", "Without a learned potential's first steps, DFT ends in a similar structure, which isn't clearly lower.", "Another structure of this formula, one from the Materials Project in space group P-1, lies 3 meV per atom below the crystal, which counts as a tie, and has nearly the same volume.", "Occupations of the d shells' natural orbitals, out of 1 for each spin, with U = 1 eV on V: V8, majority 0.98 × 2, 0.35, 0.24, 0.20 and minority 0.20, 0.18, 0.11, 0.10, 0.08; V13, majority 0.98, 0.87, 0.70, 0.22, 0.18 and minority 0.18, 0.16, 0.08 × 2, 0.07; V10, majority 0.97 × 2, 0.57, 0.23, 0.18 and minority 0.19, 0.16, 0.09, 0.08 × 2; V5, majority 0.96, 0.93, 0.85, 0.18, 0.17 and minority 0.16, 0.14, 0.07 × 3. Other sites are left out.", "The electrons with a U may settle in several states, and this is the lowest that a search found in this cell."]}, "run_times": {"relaxation_and_ground_state": ["The learned potential PET-OMat, first guess at the structure, which DFT may not use (32 atoms): 15 s on 4 vCPUs (AMD EPYC).", "r²SCAN+U single point, 125 runs: from 19 s (32 atoms, 4×4×4 k-mesh, light settings) to 20 min (64 atoms, 90 k-points, spin-polarised) on 16 vCPUs, summing to 5.5 h.", "r²SCAN+U search for the lowest filling of the orbitals, 3 runs (32 atoms, 8 k-points, spin-polarised, light settings): 60 s to 40 min each on 4 vCPUs (AMD EPYC), summing to 55 min.", "r²SCAN+U search for the lowest filling of the orbitals (64 atoms, 4 k-points, spin-polarised, light settings): 78 s on 16 vCPUs (AMD EPYC).", "r²SCAN+U relaxation, 25 runs (spin-polarised): from 2.7 min (32 atoms, 5×5×5 k-mesh, 2 steps) to 52 min (64 atoms, 75 k-points, 15 steps) on 16 vCPUs (AMD EPYC), summing to 4.5 h.", "r²SCAN+U single point, 10 runs (spin-polarised): from 3.2 min to 13 min (both of those: 32 atoms, 4×4×4 k-mesh, light settings) on 16 vCPUs (AMD EPYC), summing to 52 min.", "r²SCAN+U single point, 6 runs (spin-polarised, light settings): from 6.8 min (32 atoms, 96 k-points) to 25 min (64 atoms, 32 k-points) on 32 vCPUs (AMD EPYC), summing to 70 min.", "r²SCAN+U single point, with its SCF unconverged, 4 runs (32 atoms, 96 k-points, spin-polarised, light settings): 7.1 to 9.8 min each on 16 vCPUs (AMD EPYC), summing to 33 min.", "r²SCAN+U relaxation, with its SCF unconverged (64 atoms, 75 k-points, spin-polarised): 37 min on 16 vCPUs (AMD EPYC).", "r²SCAN+U relaxation (64 atoms, 75 k-points, spin-polarised, 18 steps): 3.9 h on 32 vCPUs (AMD EPYC).", "r²SCAN+U single point with band energies, 2 runs (64 atoms, 90 k-points, spin-polarised): 7.1 min (bands at 51 k-points) and 11 min (bands at 125 k-points) on 16 vCPUs (AMD EPYC).", "Together these used 364 vCPU-hours."]}}